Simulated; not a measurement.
{"step": "Mo(CO)3* → Mo(CO)2* + CO*", "face": "β-Mo₂N(001)", "about": "Part of a network of reactions for the thermal atomic layer deposition of Mo2N on itself. The slab was cut from the crystal at rev-vdW-DF2's lattice (a = 4.244, c = 7.987 Å), and is 10.3 Å thick, with its lowest 67% of atoms held and Mo and N outermost. In rev-vdW-DF2 it had the lowest surface energy of 12 endings with the film's own formula, of 8 low-index faces that aren't polar, each in its smallest cell. In rev-vdW-DF2's tests of this slab with Cl, CO and an adatom, a finer k-mesh than the energies' moved an energy of adsorption by up to 0.03 eV (1.3%), a wider cell (where the site was the same) by 0.01 eV (0.4%), and more held layers by 0.01 eV (0.6%), where the percentages are of those energies' mean size. In rev-vdW-DF2 3.5% of the bulk crystal's phonon modes are imaginary, down to 125i cm⁻¹, so it may distort, though this slab didn't. By that functional's static energies this ending would take up more N wherever the film is stable, so a lone fragment here binds to a face that would probably be partly covered. Vibrations are taken on a rigid slab, so by the reduced mass the stretch of a bond to one of its N, other than H's, can be a quarter or more too low. The film is taken to be this form of the crystal, though it may grow in another, or be amorphous.", "method": "Plane-wave PAW DFT in our DFT code. rev-vdW-DF2 made the structures and vibrations, from starts that learned potentials proposed, and r²SCAN+rVV10, optB88-vdW and RPBE are single points on those structures. optB88-vdW is close kin to rev-vdW-DF2, so their agreement shows little, and RPBE has no dispersion, so it binds large fragments too weakly. A star marks what is adsorbed. Each fragment is alone in its cell on a clean face, where a film that grows is crowded and rough. Energies are electronic, with no zero-point energy unless they say so. The slab is Mo72N36, with its lowest 72 atoms held, in a cell of 1.08 nm² by 27.5 Å, with a dipole correction. Its k-mesh is 2×2 shifted for structures and 3×3 shifted for energies, which are extrapolated from a Gaussian smearing of 0.2 eV. Each energy had a search for lower electronic states. rev-vdW-DF2's also tested for a magnet, and the other methods have spin only where it found one. Wavenumbers are with the slab held still, so by the reduced mass the stretch of a bond to one of its atoms is too low, by up to about half where that atom is much the lighter. Reactants and products are each at their lowest found, and apart, from runs that aren't among those timed here. Atoms count as bonded within 1.22 times the sum of their covalent radii plus 0.1 Å, and hollows of different stacking aren't told apart.", "search": "The learned potential PET-MAD began 18 scans and 40 guesses with the bonds half made, and refined the lowest, which it also tried at 24 other places. Another learned potential climbed from 32 copies of the lowest tops. DFT tried 3 of the lowest paths, and a lower one may exist. Moves between sites and conformers are taken to be faster than the step. One calculator jumped between all these structures, which is the likely cause of any warning on its trajectory's energy.", "known_errors": ["Against 15 barriers of small molecules on Ru, Rh, Ir and NiAl, derived from measurements (three are those of functionals that match molecular beams, one of them RPBE), the mean absolute error was 0.41 eV (46% of the mean size) in rev-vdW-DF2, 0.50 (55%) in r²SCAN+rVV10, 0.35 (39%) in optB88-vdW and 0.16 (18%) in RPBE. On average rev-vdW-DF2 put the 7 from the gas 0.56 eV (77%) too low, the 5 splittings on the surface 0.29 eV (31%) too low and the 3 recombinations 0.28 eV (22%) too high. In rev-vdW-DF2, 29 differences between them of over 0.2 eV (0.87 on average) were 58% off, and 86% had the right sign. So rev-vdW-DF2 missed our pass mark (0.2 eV and 25%, with differences under 50% off and 85% right in sign). RPBE met it. Trends between faces are barely tested. No measured case had a halogen, a precursor or a large ligand, or was on Mo or a silicide.", "In all 26 whole reactions that were checked against tabulated enthalpies (of metal halides, carbonyls and RuO₄), all four methods put the way from the gaseous precursor to the film too far uphill, by a mean 1.6 to 1.9 eV a molecule (47% to 57% of the mean size). Their spread doesn't show this error, and how it's shared among the steps is unknown.", "A random 162 steps were searched again on PET-MAD alone, about three times as hard and from another seed. In rev-vdW-DF2 its top was over 0.1 eV lower (about 14% of a typical barrier) in 24, and that much higher in 11. Only 10 of the lower ones were converged saddles that lead to the products, and those were at most 0.5 eV lower.", "As a test of the program alone, VASP made r²SCAN+rVV10 single points on the same structures for 1099 steps of smaller fragments without spin. Its barriers differed from our DFT code's by a mean 0.004 eV (0.6% of their mean size), and by at most 0.03."], "outcome": "The top is a saddle that was converged on DFT's forces, with a negative curvature along its mode. DFT relaxations from its two sides gave the structures before and after it. Those could stop at 0.05 eV/Å, so either may be a shelf and no true minimum.", "rates": {"about": "By transition-state theory, at kT/h over the highest in free energy of the top and the two sides, with no tunnelling, diffusion or count of equivalent paths. Where two fragments meet, a constant is per site, and is to be multiplied by both coverages. The adsorbate's atoms vibrate harmonically on a rigid slab, with imaginary modes and those under 50 cm⁻¹ raised to that, which understates the entropy of what is loosely bound.", "°C": [200, 300, 400], "backward": {"rev-vdW-DF2_zero_point_change_to_the_top_eV": 0.02, "rev-vdW-DF2_prefactor_over_the_top_at_300_°C_per_s": "3.4e+12", "log10_rate_constant_per_s": {"rev-vdW-DF2": [2.0, 3.9, 5.2], "r²SCAN+rVV10": [2.9, 4.6, 5.8], "optB88-vdW": [3.1, 4.7, 5.9], "RPBE": [0.1, 2.3, 3.8], "range": [3.0, 2.4, 2.1], "range_without_RPBE": [1.1, 0.8, 0.7]}}}, "in_rev-vdW-DF2": {"apart": {"Mo(CO)3*": "Mo to 2 Mo and 1 N; C to 4 Mo; O to 1 Mo (×3); C to 2 Mo", "Mo(CO)2*": "Mo to 3 Mo and 1 N; C to 4 Mo; C to 2 Mo; O to 2 Mo", "CO*": "C to 4 Mo; O to 1 Mo"}, "along_the_path": {"before": {"eV_against_the_top_on_the_structures_mesh": -0.11, "parting_Mo1–C6_Å": 2.13, "bonded": "Mo to 4 Mo and 1 N; C to 1 Mo; C to 2 Mo (×2); O to 2 Mo (×2)"}, "top": {"eV_against_the_top_on_the_structures_mesh": 0.0, "parting_Mo1–C6_Å": 2.71, "bonded": "Mo to 4 Mo and 1 N; C to 1 Mo; C to 2 Mo; O to 2 Mo (×2); C to 3 Mo"}, "after": {"eV_against_the_top_on_the_structures_mesh": -0.17, "parting_Mo1–C6_Å": 3.57, "bonded": "Mo to 4 Mo and 1 N; C to 1 Mo; C to 2 Mo; O to 2 Mo; C to 4 Mo; O to 1 Mo"}}, "at_the_top": {"bonds_to_the_slab_Å": {"Mo1–N(s)": [2.01], "Mo1–Mo(s)": [2.48, 2.71, 2.91, 3.21], "C2–Mo(s)": [1.97], "C4–Mo(s)": [2.34, 2.41], "O5–Mo(s)": [2.24, 2.31], "C6–Mo(s)": [2.06, 2.12, 2.67], "O7–Mo(s)": [2.21, 2.35]}, "own_bonds_Å": {"Mo1–C2": 2.21, "Mo1–O3": 2.3, "C2–O3": 1.23, "Mo1–C4": 1.98, "C4–O5": 1.31, "C6–O7": 1.33}, "bader_charge_e": -2.03, "bader_charges_e": {"Mo1": 1.12, "C2": 0.29, "O3": -1.12, "C4": -0.01, "O5": -1.14, "C6": -0.06, "O7": -1.1}, "work_function_eV": {"clean": 4.15, "with_it": 4.75}, "d_band_centre_of_the_bonded_atoms_when_clean_eV": -0.3, "largest_move_of_a_slab_atom_Å": 0.38, "wavenumbers_cm-1": "40 94 134 166 195 218 233 244 253 322 359 378 399 410 456 473 499 581 1090 1204 1545", "structure_Å": "Mo1 0.00 0.00 1.55; C2 1.24 1.79 1.91; O3 1.00 1.42 3.06; C4 -0.24 -1.95 1.33; O5 -0.13 -3.26 1.37; C6 -2.58 0.54 0.92; O7 -3.83 0.52 1.35; Mo(s) -1.72 1.93 -0.35; Mo(s) 1.32 -1.04 -0.27; N(s) -0.18 0.52 -0.38; Mo(s) 1.38 2.01 -0.04; Mo(s) -1.77 -1.06 -0.20; Mo(s) -1.59 -3.97 -0.27; Mo(s) 1.25 -3.94 -0.25; Mo(s) -4.60 1.85 -0.24; Mo(s) -4.63 -0.94 -0.30"}}, "doubts": ["Some of these results are doubtful; see the notes after them."], "notes_on_the_results": {"doubts": ["Mo(CO)3* has a ligand that touches its Mo only by another atom than the usual C, which is 2.81 Å away.", "Mo(CO)2* moves an atom of the slab by 1.56 Å, so it doesn't simply lie on the face as that was cut.", "On a rigid slab the saddle has no imaginary mode, so its lowest one is left out of the rates."]}, "run_times": ["a search for a fragment's poses with the learned potential PET-MAD (115 atoms): 1,431 s on 16 vCPUs (Intel Xeon).", "a search for a step's saddles with the learned potential PET-MAD (115 atoms): 1,520 s on 16 vCPUs (Intel Xeon).", "rev-vdW-DF2 search for a saddle and its ends in our DFT code, with the learned potential PET-MAD choosing the steps, 2 runs (115 atoms): 351 to 1,983 s each on 16 vCPUs (AMD EPYC, Intel Xeon).", "rev-vdW-DF2 relaxation of a slab in our DFT code (108 atoms): 56 s on 16 vCPUs (AMD EPYC).", "rev-vdW-DF2 single point on a slab in our DFT code, with a search for lower electronic states, 3 runs (108 to 115 atoms): 31 to 1,487 s each on 16 vCPUs (AMD EPYC, Intel Xeon).", "r²SCAN+rVV10 single point on a slab in our DFT code, with a search for lower electronic states, 2 runs (108 to 115 atoms): 227 to 368 s each on 16 vCPUs (AMD EPYC, Intel Xeon).", "optB88-vdW single point on a slab in our DFT code, with a search for lower electronic states, 2 runs (108 to 115 atoms): 95 to 111 s each on 16 vCPUs (AMD EPYC, Intel Xeon).", "RPBE single point on a slab in our DFT code, with a search for lower electronic states, 2 runs (108 to 115 atoms): 122 to 332 s each on 16 vCPUs (Intel Xeon).", "searches for saddles and their ends with a learned potential, and not DFT (115 atoms): 30 s on one shared H100.", "rev-vdW-DF2 force constants of an adsorbate by finite differences in our DFT code, 2 runs (115 atoms): 692 to 864 s each on 16 vCPUs (Intel Xeon)."]}